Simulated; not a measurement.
{"formula": "HfRu6Ga5", "space_group": "Cmmm", "property": "Bader charges", "method": {"name": "r²SCAN, with Bader's analysis of the density", "program": "our DFT code", "known_error": "In our tests on over 100 crystals, our DFT code's and VASP's mean charges of an element differed by 0.01 e in the median, and by about 0.3 e at most, in perchlorates, where our DFT code's match a calculation with all the electrons."}, "notes": ["Sites are numbered by element in the order of the structure's list, and are given only where an element's atoms differ by 0.05 e or more.", "A Bader charge is not an oxidation state: in a salt it's usually smaller, and in an alloy it also counts how the atoms share the space.", "Our own script averages the atoms' charges, and gives any maximum of the density on a bond between two like atoms of a non-metal or metalloid to those atoms.", "Electrons between the atoms, as in an electride, count as an atom's unless the density has a maximum there.", "The values leave out spin–orbit coupling."], "values": {"mean_charges_e": {"Hf": 1.65, "Ru": -0.66, "Ga": 0.46}, "charges_of_unlike_sites_e": {"Ru1": -0.76, "Ru2": -0.61, "Ga1": 0.45, "Ga2": 0.4, "Ga3": 0.52}, "mean_basin_volumes_Å3": {"Hf": 11.6, "Ru": 16.7, "Ga": 11.3}}, "structure": {"cell": {"a": 4.307, "b": 12.852, "c": 6.085}, "sites": [["Hf", "2a", 0, 0, 0], ["Ru", "4l", 0, 0.5, 0.265], ["Ru", "8n", 0, 0.173, 0.2536], ["Ga", "2d", 0, 0, 0.5], ["Ga", "4i", 0, 0.3379, 0], ["Ga", "4j", 0, 0.3348, 0.5]], "relaxed_in": "r²SCAN", "starting_structure": "a calculated one from the Alexandria database"}, "ground_state": {"method": "r²SCAN", "program": "our DFT code", "energy_above_hull_meV_per_atom": 0, "magnetic_order": "none"}, "run_times": {"this_property": ["Our DFT code, r²SCAN single point with Bader charges (12 atoms, 540 k-points): 20 s on 16 vCPUs (AMD EPYC)."]}}